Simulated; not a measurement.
{"formula": "Ba2AuIn2", "space_group": "C2/m", "property": "electric field gradients and quadrupole couplings", "method": {"name": "r²SCAN", "program": "dft", "known_error": "These runs use's own PAW data, which differ from the ground state's."}, "notes": ["The gradients are for atoms at rest. Vzz is the tensor's principal value of largest size. A coupling is the size of eQVzz/h, for the isotope's tabulated quadrupole moment Q (Stone, IAEA, INDC(NDS)-0833, 2021). A site's number counts its element's sites in the structure's order.", "Spin–orbit coupling is left out, which can move the gradients at and beside Au and In. In our tests it moved some heavy elements' by next to nothing, and Bi's in Bi₂Se₃ by over half."], "caution": "Some of these results are doubtful; see the notes after them.", "values": {"sites": {"Ba1": {"Vzz_1e21_V_per_m2": 7.84, "asymmetry": 0.09, "isotope": "137Ba", "quadrupole_coupling_size_MHz": 44.8, "highest_NQR_line_MHz": 22.4}, "Ba2": {"Vzz_1e21_V_per_m2": -3.65, "asymmetry": 0.08, "isotope": "137Ba", "quadrupole_coupling_size_MHz": 20.8, "highest_NQR_line_MHz": 10.4}, "Au": {"Vzz_1e21_V_per_m2": 19.6, "asymmetry": 0.93, "Vzz_axis": "at 79° to its shortest bond (to In)", "isotope": "197Au", "quadrupole_coupling_size_MHz": 260, "highest_NQR_line_MHz": 147}, "In1": {"Vzz_1e21_V_per_m2": 4.03, "asymmetry": 0.97, "isotope": "115In", "quadrupole_coupling_size_MHz": 75.3, "highest_NQR_line_MHz": 11.5}, "In2": {"Vzz_1e21_V_per_m2": 10.4, "asymmetry": 0.44, "isotope": "115In", "quadrupole_coupling_size_MHz": 195, "highest_NQR_line_MHz": 31.9}}}, "structure": {"cell": {"a": 12.747, "b": 4.628, "c": 12.591, "beta": 112.73}, "sites": [["Ba", "4i", 0.0163, 0, 0.1615], ["Ba", "4i", 0.1891, 0, 0.6189], ["Au", "4i", 0.3201, 0, 0.1795], ["In", "4i", 0.3025, 0, 0.943], ["In", "4i", 0.4749, 0, 0.6122]], "relaxed_in": "r²SCAN", "starting_structure": "a calculated one from the Alexandria database"}, "ground_state": {"method": "r²SCAN", "program": "dft", "energy_above_hull_meV_per_atom": 86, "magnetic_order": "none"}, "notes_on_the_results": {"notes": ["By Löwdin's projections in the DFT code, Au's d orbitals hold 9.65 electrons, and dxy + dx²−y² − (dxz + dyz)/2 − dz² is −0.03, with z along the axis of Vzz. These counts move charge from anions to cations, so they compare only between sites with like neighbours, and to about 0.03 electron. A positive imbalance makes Vzz more positive, but uneven p orbitals, which aren't counted, often outweigh it.", "The gradient at Au is less sure than the known error says. Those of linear gold(I) were 11 to 38% too small, and those of square-planar gold(III) up to 1.9 mm/s off, most of all where the measured one is near zero.", "At Ba1, Ba2, In1 and In2, a coarser mesh of k-points may change the gradient by up to a quarter, or by 0.04 × 10²¹ V/m² where it is small.", "Where the asymmetry is near 1, Vzz's sign and axis say little."]}, "run_times": {"this_property": ["r²SCAN single point with electric field gradients (10 atoms, 1,152 k-points): 44 s on 16 vCPUs (Intel Xeon).", "r²SCAN single point with electric field gradients on a coarser k-mesh as a check (10 atoms, 540 k-points): 2.4 min on 4 vCPUs (Intel Xeon).", "r²SCAN single point (10 atoms, 288 k-points): 14 s on 16 vCPUs (AMD EPYC).", "Together these used 25 vCPU-minutes."]}}